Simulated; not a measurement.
{"molecule": "ZrF2Cl", "what": "How chlorodifluorozirconium ionises, takes up an electron and breaks into ions, in the gas", "formula": "ClF2Zr", "about": "Each species is calculated as one molecule in vacuum, in its lowest form found. Molecules are chosen to fill series, and some have never been made.", "series": ["The ions of MF2Cl, in the gas", "The ions of ZrClX2, in the gas", "The ions of ZrF2X, in the gas", "The ions of ZrFₙCl, in the gas", "The ions of ZrF₃₋ₙClₙ, in the gas", "The ions of ZrF2Clₙ, in the gas", "Ions by the loss of F from MF2Cl, in the gas", "Ions by the loss of X from ZrClX2, in the gas", "Ions by the loss of F from ZrF2X, in the gas", "Ions by the loss of F from ZrFₙCl, in the gas", "Ions by the loss of F from ZrF₃₋ₙClₙ, in the gas", "Ions by the loss of F from ZrF2Clₙ, in the gas", "Ions by the loss of Cl from MF2Cl, in the gas", "Ions by the loss of Cl from ZrClX2, in the gas", "Ions by the loss of X from ZrF2X, in the gas", "Ions by the loss of Cl from ZrFₙCl, in the gas", "Ions by the loss of Cl from ZrF₃₋ₙClₙ, in the gas"], "method": {"program": "PySCF 2.15.1, with density fitting. Our own code converges most of its orbitals, by direct minimisation, moves the atoms, and does some of its sums in a faster order.", "structures": "Relaxed in ωB97X-D3(BJ) and def2-TZVP (def2-SVP on C and H past 12 atoms), with core potentials beyond Kr, and with diffuse s and p functions for an anion. Differences of its forces gave the harmonic vibrations. Hirshfeld's charges and spins rest on spherical, spin-restricted Hartree–Fock atoms in their ground configurations, with fractional fillings.", "search": "A neutral's shapes, conformers and spins were searched with the learned potential OrbMol-v2, and then with DFT. Each ion was relaxed in its likely spins, first in def2-SVP, from the neutral's structure, from forms that the potential proposed and, with up to 8 atoms, from stretched and bent ones. It's the lowest form that any start reached, even if its bonds changed. Other isomers weren't searched for, and may lie lower.", "energies": "Differences of single points on those structures, with all electrons and scalar relativity (X2C), in x2c-TZVPPall with diffuse s, p and d functions (on H, x2c-TZVPall with a diffuse s). Each electronic state is the lowest found in ωB97X-D3(BJ), and the other methods start from it. Open shells are unrestricted, and so is a singlet where that was found to lower it. The main method is ωB97M-V, whose VV10 term is added after convergence, and B2GP-PLYP is a double hybrid. Each species has the spin that is lowest in ωB97M-V, unless all three other functionals put another lower. PBE0, and r²SCAN more so, tend to spread a hole or an extra electron too widely, which makes such ions too stable. An anion counts only if it holds its electron, in ωB97M-V and at its own structure, since the energy of one that doesn't depends on the basis.", "CCSD(T)": "On BHandHLYP's determinant of the same state, in x2c-QZVPPall with diffuse s to f functions (on H, x2c-TZVPPall with diffuse s and p). The empty orbitals are cut to the natural ones with fillings over about 10⁻⁴, and MP2 adds the rest. The valence is correlated, with the outer core of groups 1 to 12 and the filled d shell of groups 13 and 14. It isn't extrapolated to a complete basis.", "shared_terms": "Every method's value includes the same spin–orbit shift, from two-component X2C with Boettger's screening, in a split-valence basis, with 30% exact and 70% non-collinear Slater exchange, whose spin part is scaled where a transition metal's spin would otherwise change. In tests that scaling itself lowered a state by up to 0.14 eV (2% of an ionisation energy), and which states had it isn't recorded. The shift can also miss much of a degenerate level's lowering, which matters most in small radicals of heavy metals. Adiabatic values and thresholds are for 0 K, with the same unscaled zero-point energies. Vertical ones have none. An affinity is positive where the anion lies below the neutral.", "neutrals_whose_search_was_refined_in_PBE0-D3(BJ)_in_dft": ["ZrF2Cl", "ZrF2"]}, "checks_against_measurements": ["On 24 measured vertical ionisation energies of transition metals' compounds (d⁰ and d¹⁰ halides and oxides, metallocenes and two carbonyls), ωB97M-V is off by a mean of 0.22 eV (2.3%), which passes the limit of 5% that was set beforehand, as do its trends. Its mean signed error is -0.7%, and its largest is 0.64 eV. Its differences between related molecules are 32% off, and 27 of the 30 that are clearly not zero have the right sign. The other methods' mean errors are PBE0-D3(BJ) 3.5% on 24, r²SCAN-D4 4.2% on 24, B2GP-PLYP-D3(BJ) 4.2% on 24, CCSD(T) 1.6% on 16.", "On 23 measured adiabatic ionisation energies of transition metals' compounds (small oxides, carbonyls, Cp compounds and three monofluorides), ωB97M-V is off by a mean of 0.22 eV (2.9%), which passes the limit of 5% that was set beforehand, as do its trends. It had no case like this one, so this counts as unchecked.", "On 36 measured adiabatic electron affinities of transition metals' compounds (mostly oxides and carbonyls, with only two halides), ωB97M-V is off by a mean of 0.20 eV (9.8%), which passes the limit of 12% that was set beforehand, as do its trends. It had no case like this one, so this counts as unchecked.", "On 14 measured vertical detachment energies (two thirds of them of metal halides' closed-shell anions), ωB97M-V is off by a mean of 0.13 eV (2.7%), but that is too few to judge. It gave no value for 1 more. Its mean signed error is -2.0%, and its largest is 0.22 eV. Its differences between related molecules are 17% off, and 5 of the 5 that are clearly not zero have the right sign. The other methods' mean errors are PBE0-D3(BJ) 11.1% on 14, r²SCAN-D4 15.0% on 14, B2GP-PLYP-D3(BJ) 5.4% on 14, CCSD(T) 1.2% on 14.", "On 16 measured thresholds of dissociative ionisation (of halomethanes, three hydrides and three carbonyls), ωB97M-V is off by a mean of 0.25 eV (2.1%), which passes the limit of 3% that was set beforehand, as do its trends. It had no case like this one, so this counts as unchecked.", "Vertical affinities and the other thresholds have no check of their own."], "check_of_the_search": "120 of these molecules, of up to 25 atoms, were drawn at random and calculated again from other starts, with twice the search. Of 63 main-group ones, 59 kept their ionisation energies and adiabatic affinity within 0.05 eV (about 0.5% of an ionisation energy), and in 1 a value changed by over 0.2 eV or only one search found the ion. Of 57 with a transition metal, 54 kept their ionisation energies and adiabatic affinity within 0.05 eV (about 0.5% of an ionisation energy), and in none a value changed by over 0.2 eV or only one search found the ion.", "check_in_a_second_code": "Psi4 1.11 repeated ωB97M-V's single points for 56 small molecules drawn at random, from its own first guess and with no search for the electronic state. Of 99 adiabatic ionisation energies and affinities, 88 agree within 0.02 eV (about 0.2% of an ionisation energy, or 1% of an affinity), and 9 differ by over 0.1 eV. In 8 of those Psi4's total energies are the higher, as they would be if it stopped in a higher state. The median difference is 0.3 meV. ", "doubts": ["Some of these results are doubtful; see the notes after them."], "ionisation": {"vertical_ionisation_energy": {"eV": {"ωB97M-V": 8.15, "PBE0-D3(BJ)": 8.19, "r²SCAN-D4": 8.12, "B2GP-PLYP-D3(BJ)": 8.16, "CCSD(T)": 8.17}, "agreement": "They agree on its sign, and span 0.07 eV (1% of ωB97M-V's).", "of_which_eV": {"spin–orbit": 0.0}}, "adiabatic_ionisation_energy": {"eV": {"ωB97M-V": 7.91, "PBE0-D3(BJ)": 7.9, "r²SCAN-D4": 7.85, "B2GP-PLYP-D3(BJ)": 7.93, "CCSD(T)": 7.95}, "agreement": "They agree on its sign, and span 0.10 eV (1% of ωB97M-V's).", "of_which_eV": {"zero-point": 0.02, "spin–orbit": 0.0}}, "the_ion's_relaxation_from_the_neutral's_structure_in_ωB97M-V_eV": -0.26, "the_orbital_that_is_emptied_in_ωB97M-V": {"percent_on": {"Zr 4d": 65, "Zr 5s": 29, "beyond the free atoms' filled and partly filled shells": 4}, "rms_radius_Å": 1.5, "without_that_electron_it_is_a": "singlet"}}, "attachment": {"vertical_electron_affinity": {"eV": {"ωB97M-V": 1.08, "PBE0-D3(BJ)": 0.98, "r²SCAN-D4": 0.89, "B2GP-PLYP-D3(BJ)": 1.08, "CCSD(T)": 1.18}, "agreement": "They agree on its sign, and span 0.29 eV (27% of ωB97M-V's).", "of_which_eV": {"spin–orbit": 0.0}}, "adiabatic_electron_affinity": {"eV": {"ωB97M-V": 1.15, "PBE0-D3(BJ)": 1.01, "r²SCAN-D4": 0.94, "B2GP-PLYP-D3(BJ)": 1.13, "CCSD(T)": 1.24}, "agreement": "They agree on its sign, and span 0.30 eV (26% of ωB97M-V's).", "of_which_eV": {"zero-point": 0.01, "spin–orbit": 0.0}}, "anion's_vertical_detachment_energy": {"eV": {"ωB97M-V": 1.21, "PBE0-D3(BJ)": 1.09, "r²SCAN-D4": 1.0, "B2GP-PLYP-D3(BJ)": 1.19, "CCSD(T)": 1.31}, "agreement": "They agree on its sign, and span 0.31 eV (26% of ωB97M-V's).", "of_which_eV": {"spin–orbit": 0.0}}, "the_ion's_relaxation_from_the_neutral's_structure_in_ωB97M-V_eV": -0.06, "the_extra_electron's_orbital_in_the_relaxed_anion_in_ωB97M-V": {"percent_on": {"Zr 4d": 52, "Zr 5s": 45}, "rms_radius_Å": 2.0, "without_that_electron_it_is_a": "doublet"}}, "breaking": {"a_threshold_is": "The least energy that an electron has to bring, for two parts at rest in their lowest forms. An ion can appear later than that, since no barrier or rate of breaking is calculated, and attachment happens only at the molecule's resonances, which aren't calculated either. A negative threshold means that the step gives out energy. To break a bond into neutrals or an ion pair, an electron usually has to excite the molecule first, which can take several eV more than the energy given. Only the breaks that are listed were calculated, and another, such as one within a ligand or the loss of H2 or HX, may need less.", "breaks": [{"parts": [{"species": "ZrFCl", "name": "chlorofluorozirconium", "spins": {"ZrFCl": "triplet", "ZrFCl⁺": "doublet", "ZrFCl⁻": "doublet"}, "in_ωB97M-V_eV": {"adiabatic ionisation energy": 7.15, "adiabatic electron affinity": 1.35}}, {"species": "F", "name": "fluorine atom", "spins": {"F": "doublet", "F⁺": "triplet", "F⁻": "singlet"}, "in_ωB97M-V_eV": {"adiabatic ionisation energy": 17.43, "adiabatic electron affinity": 3.34}}], "thresholds": [{"bond dissociation energy at 0 K": "ZrF2Cl → ZrFCl + F", "eV": {"ωB97M-V": 6.9, "PBE0-D3(BJ)": 6.74, "r²SCAN-D4": 6.89, "B2GP-PLYP-D3(BJ)": 6.9, "CCSD(T)": 6.95}, "agreement": "They agree on its sign, and span 0.21 eV (3% of ωB97M-V's).", "of_which_eV": {"zero-point": -0.06, "spin–orbit": 0.0}}, {"dissociative ionisation": "e⁻ + ZrF2Cl → ZrFCl⁺ + F + 2 e⁻", "eV": {"ωB97M-V": 14.05, "PBE0-D3(BJ)": 13.96, "r²SCAN-D4": 14.08, "B2GP-PLYP-D3(BJ)": 14.11, "CCSD(T)": 14.18}, "agreement": "They agree on its sign, and span 0.22 eV (2% of ωB97M-V's).", "of_which_eV": {"zero-point": -0.05, "spin–orbit": 0.0}, "dissociation_energy_of_ZrF2Cl⁺_into_these_in_ωB97M-V_eV": 6.14}, {"dissociative ionisation": "e⁻ + ZrF2Cl → ZrFCl + F⁺ + 2 e⁻", "eV": {"ωB97M-V": 24.33, "PBE0-D3(BJ)": 24.17, "r²SCAN-D4": 24.41, "B2GP-PLYP-D3(BJ)": 24.27, "CCSD(T)": 24.28}, "agreement": "They agree on its sign, and span 0.24 eV (1% of ωB97M-V's).", "of_which_eV": {"zero-point": -0.06, "spin–orbit": 0.0}, "dissociation_energy_of_ZrF2Cl⁺_into_these_in_ωB97M-V_eV": 16.42}, {"dissociative attachment": "e⁻ + ZrF2Cl → ZrFCl⁻ + F", "eV": {"ωB97M-V": 5.56, "PBE0-D3(BJ)": 5.65, "r²SCAN-D4": 5.92, "B2GP-PLYP-D3(BJ)": 5.59, "CCSD(T)": 5.53}, "agreement": "They agree on its sign, and span 0.39 eV (7% of ωB97M-V's).", "of_which_eV": {"zero-point": -0.07, "spin–orbit": -0.03}, "dissociation_energy_of_ZrF2Cl⁻_into_these_in_ωB97M-V_eV": 6.71}, {"dissociative attachment": "e⁻ + ZrF2Cl → ZrFCl + F⁻", "eV": {"ωB97M-V": 3.57, "PBE0-D3(BJ)": 3.52, "r²SCAN-D4": 3.6, "B2GP-PLYP-D3(BJ)": 3.54, "CCSD(T)": 3.61}, "agreement": "They agree on its sign, and span 0.09 eV (3% of ωB97M-V's).", "of_which_eV": {"zero-point": -0.06, "spin–orbit": 0.0}, "dissociation_energy_of_ZrF2Cl⁻_into_these_in_ωB97M-V_eV": 4.72}, {"ion pair": "e⁻ + ZrF2Cl → ZrFCl⁺ + F⁻ + e⁻", "eV": {"ωB97M-V": 10.72, "PBE0-D3(BJ)": 10.74, "r²SCAN-D4": 10.8, "B2GP-PLYP-D3(BJ)": 10.76, "CCSD(T)": 10.83}, "agreement": "They agree on its sign, and span 0.11 eV (1% of ωB97M-V's).", "of_which_eV": {"zero-point": -0.05, "spin–orbit": 0.0}}]}, {"parts": [{"species": "ZrF2", "name": "zirconium difluoride", "spins": {"ZrF2": "triplet"}, "notes": ["Its ions weren't calculated here."]}, {"species": "Cl", "name": "chlorine atom", "spins": {"Cl": "doublet", "Cl⁺": "triplet", "Cl⁻": "singlet"}, "in_ωB97M-V_eV": {"adiabatic ionisation energy": 12.99, "adiabatic electron affinity": 3.59}}], "thresholds": [{"bond dissociation energy at 0 K": "ZrF2Cl → ZrF2 + Cl", "eV": {"ωB97M-V": 5.4, "PBE0-D3(BJ)": 5.32, "r²SCAN-D4": 5.38, "B2GP-PLYP-D3(BJ)": 5.4, "CCSD(T)": 5.39}, "agreement": "They agree on its sign, and span 0.08 eV (1% of ωB97M-V's).", "of_which_eV": {"zero-point": -0.04, "spin–orbit": -0.05}}, {"dissociative ionisation": "e⁻ + ZrF2Cl → ZrF2 + Cl⁺ + 2 e⁻", "eV": {"ωB97M-V": 18.39, "PBE0-D3(BJ)": 18.29, "r²SCAN-D4": 18.41, "B2GP-PLYP-D3(BJ)": 18.29, "CCSD(T)": 18.29}, "agreement": "They agree on its sign, and span 0.12 eV (1% of ωB97M-V's).", "of_which_eV": {"zero-point": -0.04, "spin–orbit": -0.02}, "dissociation_energy_of_ZrF2Cl⁺_into_these_in_ωB97M-V_eV": 10.48}, {"dissociative attachment": "e⁻ + ZrF2Cl → ZrF2 + Cl⁻", "eV": {"ωB97M-V": 1.81, "PBE0-D3(BJ)": 1.8, "r²SCAN-D4": 1.81, "B2GP-PLYP-D3(BJ)": 1.89, "CCSD(T)": 1.87}, "agreement": "They agree on its sign, and span 0.09 eV (5% of ωB97M-V's).", "of_which_eV": {"zero-point": -0.04, "spin–orbit": -0.01}, "dissociation_energy_of_ZrF2Cl⁻_into_these_in_ωB97M-V_eV": 2.96}]}], "notes": ["Some or all of the channels that give an ion of ZrF2 are missing here, and they may need much less than those given."]}, "structures": [{"species": "ZrF2Cl", "spin": "doublet", "⟨S²⟩_in_ωB97M-V": 0.75, "in_ωB97X-D3(BJ)": {"parts": [{"part": "Zr", "count": 1, "Hirshfeld_charge_e": 0.77, "Hirshfeld_spin": 0.97}, {"part": "F", "count": 2, "distances_Å": {"Zr–F": 1.906}, "Hirshfeld_charge_e": -0.28, "Hirshfeld_spin": 0.01}, {"part": "Cl", "count": 1, "distances_Å": {"Zr–Cl": 2.347}, "Hirshfeld_charge_e": -0.22, "Hirshfeld_spin": 0.01}], "angles_degrees": {"Cl–Zr–F": [120], "F–Zr–F": [119]}, "zero_point_energy_eV": 0.128, "harmonic_wavenumbers_cm⁻¹": "64 114 152 407 653 669", "atoms_Å": "Zr 0.000 0.000 0.000; F 0.871 -1.115 -1.277; F -0.012 1.888 -0.260; Cl -1.047 -0.945 1.876"}}, {"species": "ZrF2Cl⁺", "spin": "singlet", "starts_relaxed": {"by the learned potential": 24, "by DFT": 8}, "in_ωB97X-D3(BJ)": {"parts": [{"part": "Zr", "count": 1, "Hirshfeld_charge_e": 1.36}, {"part": "F", "count": 2, "distances_Å": {"Zr–F": 1.841}, "Hirshfeld_charge_e": -0.17}, {"part": "Cl", "count": 1, "distances_Å": {"Zr–Cl": 2.254}, "Hirshfeld_charge_e": -0.01}], "angles_degrees": {"Cl–Zr–F": [111], "F–Zr–F": [111]}, "zero_point_energy_eV": 0.151, "harmonic_wavenumbers_cm⁻¹": "111 143 175 490 759 763", "atoms_Å": "Zr 0.000 0.000 0.000; F 1.301 -1.003 -0.830; F 0.486 1.773 0.093; Cl -0.475 -0.821 2.044"}}, {"species": "ZrF2Cl⁻", "spin": "singlet", "spins_relaxed": ["singlet", "triplet"], "electronic_energies_of_other_low_spins_over_this_one_eV": {"triplet": {"ωB97M-V": 0.42, "PBE0-D3(BJ)": 0.22, "r²SCAN-D4": 0.17, "B2GP-PLYP-D3(BJ)": 0.43}}, "starts_relaxed": {"by the learned potential": 40, "by DFT": 16}, "in_ωB97X-D3(BJ)": {"parts": [{"part": "Zr", "count": 1, "Hirshfeld_charge_e": 0.04}, {"part": "F", "count": 2, "distances_Å": {"Zr–F": 1.944}, "Hirshfeld_charge_e": -0.34}, {"part": "Cl", "count": 1, "distances_Å": {"Zr–Cl": 2.413}, "Hirshfeld_charge_e": -0.36}], "angles_degrees": {"Cl–Zr–F": [122], "F–Zr–F": [116]}, "zero_point_energy_eV": 0.115, "harmonic_wavenumbers_cm⁻¹": "94 96 136 341 581 599", "atoms_Å": "Zr 0.000 0.000 0.000; F 0.833 -1.037 -1.418; F 0.018 1.931 -0.220; Cl -1.006 -1.047 1.928"}}], "notes_on_the_results": {"doubts": ["The methods disagree on the spin of ZrFCl⁻: the quartet is lower in r²SCAN-D4, by up to 0.04 eV. The relaxed ZrFCl⁻ is taken as the doublet in every method.", "The singlet of ZrF2 lies too close to its triplet to be sure of its spin."]}, "run_times": ["ωB97X-D3(BJ) relaxations of a neutral species, with its vibrations, and its single points in four functionals and with spin–orbit coupling, and its ions at that structure, its Hartree–Fock orbitals and its dipole in small fields, in PySCF, 4 runs (1 to 4 atoms): 14 to 485 s each on 4 vCPUs (AMD EPYC).", "CCSD(T) in a quadruple-zeta basis, in PySCF, 6 runs (4 atoms): 55 to 451 s each on 16 vCPUs (AMD EPYC, Intel Xeon).", "search over the ions' shapes, conformers and spins, with the learned potential OrbMol-v2, 2 runs (3 to 4 atoms): 19 to 20 s each on 4 vCPUs (Intel Xeon).", "ωB97X-D3(BJ) relaxations of a cation, with its vibrations, and its single points in four functionals and with spin–orbit coupling, in PySCF, 4 runs (1 to 4 atoms): 10 to 284 s each on 4 vCPUs (AMD EPYC).", "ωB97X-D3(BJ) relaxations of an anion, with its vibrations, and its single points in four functionals and with spin–orbit coupling, in PySCF, 4 runs (1 to 4 atoms): 13 to 629 s each on 4 vCPUs (AMD EPYC).", "search over shapes, conformers and spins, with the learned potential OrbMol-v2 (3 atoms): 12 s on 4 vCPUs (AMD EPYC).", "CCSD(T) in a quadruple-zeta basis, in PySCF, 4 runs (3 atoms): 51 to 595 s each on 8 vCPUs (AMD EPYC, Intel Xeon).", "CCSD(T) in a quadruple-zeta basis, in PySCF, 6 runs (1 atoms): 6 to 10 s each on 4 vCPUs (AMD EPYC).", "ωB97X-D3(BJ) relaxations of a neutral species, with its vibrations, and its single points in four functionals and with spin–orbit coupling, in PySCF (3 atoms): 160 s on 4 vCPUs (AMD EPYC)."]}